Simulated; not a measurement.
{"material": "amorphous SiO₂/largely crystalline HfO₂ with an oxide layer of 75% Ce and 25% Sr", "family": "dipole layers between amorphous silica and largely crystalline hafnia", "design": {"dopant": "Sr", "codopant": "Ce", "share": 75}, "added_cations_1e14_per_cm2": {"Ce": 5.44, "Sr": 1.81}, "method": "Learned potentials made this structure. NEP89 quenched the two films, and PET-MAD relaxed them, and then, with every mass set to 25 u, melted the middle of the stack at 5000 K, held it at 3200 K for 4.5 ps, cooled it to 1400 K in 9 ps and then to 100 K, and relaxed it. r²SCAN at 500 eV (PAW, Γ point, dipole correction) then relaxed it for up to 12 steps, towards 0.12 eV/Å. Atoms tagged 0 stayed where the potentials put them, and those tagged 2 moved as one body. The undoped stacks' and crystalline oxides' values were calculated beforehand in the DFT code, with the same PAW files. A threshold shift is the vacuum step of a blank, which is the same stack with a layer of HfO₂, less this stack's.", "check_against_measurements": "This method missed its check: for six elements, differences between mean shifts were 0.32 V off, where 0.25 was allowed and predicting no change gives 0.44. That supports a large change's direction, and not its size. The other quantities are unchecked. No measured shift was compared for Ce. Measured with Sr alone, in other stacks: the most negative of five caps of unknown dose (Kirsch et al., Applied Physics Letters, 2008), whose shifts were 0.25 to 0.6 V in size (Sivasubramani et al., VLSI Symposium 2007).", "limits": "There is no silicon channel, gate metal or fixed charge, and the layer was put at the interface by hand. The potentials have no explicit long-range electrostatics. PET-MAD's energies favour large dipoles more than r²SCAN's do, so it probably exaggerates differences between layers. The slab's free faces can set its gap. The melt's height is fixed by an assumed volume for each oxide, which the added thickness mostly repeats.", "note": "This is one small glass. Its step scatters from glass to glass by 0.6 to 1.2 V, depending on the layer, so only the mean of many is a prediction. A state's shares are as the DFT code divides it among the atoms, and another division would give other shares.", "zero_of_the_shifts": "The blank only adds HfO₂ to HfO₂, which should shift nothing, yet its vacuum step lies 0.26 ± 0.05 V from that of the stack with no layer, for an unknown cause. So the zero of these shifts is unsure by about that much, and those from the blank were mostly more negative than the measured ones.", "threshold_shift_of_all_cells_V": {"mean": -0.599, "standard_error": 0.063, "cells": 122, "mean_from_the_stack_with_no_layer": -0.347}, "r2SCAN": {"vacuum_step_hafnia_less_silica_eV": -0.556, "slab_gap_eV": 0.916, "highest_filled_state_shares": {"O": 0.9, "Si": 0.0, "Hf": 0.03, "Ce": 0.06, "Sr": 0.01}, "lowest_empty_state_shares": {"O": 0.03, "Si": 0.0, "Hf": 0.0, "Ce": 0.97, "Sr": 0.0}, "threshold_shift_V": -1.285, "largest_force_left_eV_per_angstrom": 0.205, "dopants": {"Ce": {"effective_coordination_number": 4.2, "oxygen_bond_angstrom": 2.184, "share_of_its_oxygens_on_Si": 0.48, "share_of_its_oxygens_on_Hf": 0.52}, "Sr": {"effective_coordination_number": 4.96, "oxygen_bond_angstrom": 2.528, "share_of_its_oxygens_on_Si": 0.44, "share_of_its_oxygens_on_Hf": 0.67}}, "Si_O_Si_bridges": 40, "oxygens_on_one_Si": 16, "O_O_bonds": 0}, "structure_from_the_learned_potentials": {"cell_angstrom": [10.5, 10.5, 30.0], "elements": "O Si O Si O O Si Si O Si O Si O O O O Si O O O O Si Si O O O Si O O O O O Si O O O O Si O O O O Si O O Si Si Si O O O Si O O Si O O O O O O Si Si O O O O O Si Si Si Si O Hf O O Hf O O O Hf Hf O O O Hf O Hf O Hf O O Hf O O O O Hf O O O O O Hf Hf O O Hf Hf O O Hf Hf O Hf O O Hf O O O O O O O O Hf O Hf O Hf O O O O O O Hf O O O Hf Hf Hf Ce O Ce O O Ce Ce O O O Sr O O Ce O O Ce Sr O O O O", "tags": "0011100001111100010101111001100101010111011010111111001101100000000000111122222221121211112122221211111121212222222221211112222111221212111121111111111111111111111111", "positions_angstrom": [[10.264, 2.8, 5.652], [2.263, 7.018, 7.197], [5.704, 7.024, 15.004], [7.219, 3.959, 14.671], [1.586, 5.528, 10.77], [3.798, 2.827, 8.442], [10.419, 5.594, 7.692], [8.931, 3.667, 6.161], [3.517, 6.931, 6.194], [2.239, 4.22, 11.588], [6.049, 3.052, 10.059], [4.479, 2.542, 9.929], [9.013, 6.959, 11.018], [4.578, 0.952, 10.337], [2.628, 7.058, 8.777], [5.298, 7.05, 8.017], [6.586, 6.3, 8.61], [8.035, 4.315, 11.45], [7.691, 7.498, 8.675], [8.78, 4.13, 14.238], [1.378, 5.684, 7.013], [3.75, 0.439, 14.366], [6.376, 1.312, 13.477], [8.799, 2.422, 9.997], [0.873, 0.317, 11.144], [4.754, 1.205, 6.5], [3.985, 2.627, 6.837], [3.692, 6.718, 11.182], [4.753, 1.228, 13.324], [5.816, 10.239, 8.471], [1.142, 0.468, 6.282], [1.434, 8.225, 10.757], [9.658, 3.0, 8.722], [6.306, 4.899, 13.656], [2.437, 2.69, 6.289], [6.351, 0.269, 16.445], [10.167, 6.987, 8.469], [5.196, 7.235, 10.984], [0.837, 3.403, 11.837], [6.691, 2.424, 14.641], [7.506, 3.908, 5.375], [9.555, 9.121, 10.009], [5.587, 10.167, 10.069], [3.308, 9.922, 7.592], [9.604, 10.372, 13.16], [5.055, 7.336, 6.43], [0.658, 9.565, 10.189], [9.09, 7.602, 9.538], [6.073, 6.125, 10.147], [7.16, 1.924, 12.164], [6.98, 10.108, 10.874], [6.522, 6.518, 13.713], [1.452, 8.335, 6.689], [1.031, 9.946, 8.689], [2.322, 6.931, 10.354], [2.184, 0.407, 13.909], [5.306, 8.948, 6.207], [2.83, 4.708, 13.005], [3.411, 3.352, 10.86], [5.923, 6.235, 5.565], [10.247, 4.506, 8.874], [1.723, 9.815, 7.267], [6.281, 4.722, 6.136], [6.855, 5.044, 7.625], [4.933, 3.802, 6.208], [8.547, 2.899, 7.544], [9.44, 5.187, 6.471], [0.447, 2.175, 8.137], [0.943, 2.064, 6.568], [4.836, 10.209, 7.165], [1.973, 4.67, 14.427], [7.469, 2.909, 10.895], [9.399, 0.101, 18.916], [0.544, 9.308, 19.356], [0.589, 6.448, 24.562], [0.584, 8.89, 24.623], [9.339, 2.502, 24.201], [2.335, 6.497, 22.603], [4.085, 6.447, 24.56], [2.336, 1.25, 22.619], [2.335, 7.743, 24.192], [5.18, 1.576, 17.347], [2.888, 5.5, 15.511], [9.336, 9.222, 22.81], [8.116, 6.934, 13.726], [5.838, 2.502, 24.201], [1.774, 9.725, 17.84], [5.882, 1.462, 20.504], [0.242, 4.228, 16.953], [2.2, 6.606, 20.497], [5.833, 6.501, 22.602], [1.575, 2.728, 19.312], [0.588, 5.085, 23.085], [2.336, 3.968, 22.804], [7.587, 8.89, 24.625], [0.587, 3.647, 24.62], [9.527, 8.056, 18.832], [9.336, 7.746, 24.194], [5.757, 0.127, 18.907], [1.988, 5.74, 18.741], [7.592, 7.759, 20.539], [6.077, 5.384, 18.78], [4.063, 0.066, 20.922], [9.303, 6.732, 20.431], [4.086, 10.337, 23.101], [4.417, 3.51, 16.951], [9.339, 6.498, 22.606], [0.513, 4.354, 18.928], [7.588, 10.338, 23.104], [5.838, 3.973, 22.806], [7.588, 1.205, 24.578], [2.337, 2.5, 24.201], [0.586, 10.337, 23.102], [9.34, 3.968, 22.802], [7.59, 5.084, 23.083], [0.59, 1.203, 24.578], [4.084, 8.888, 24.622], [9.217, 1.332, 20.485], [4.088, 1.202, 24.577], [9.136, 5.431, 18.793], [7.533, 2.622, 20.894], [7.085, 4.617, 16.152], [9.417, 2.935, 19.28], [5.838, 9.226, 22.814], [7.59, 3.647, 24.616], [5.837, 1.254, 22.619], [5.836, 7.744, 24.192], [4.033, 5.743, 20.951], [5.784, 8.993, 15.791], [6.351, 2.579, 18.677], [4.086, 5.084, 23.085], [2.335, 9.223, 22.81], [7.597, 5.271, 20.965], [9.337, 1.249, 22.62], [0.455, 7.819, 20.841], [7.585, 6.45, 24.556], [0.635, 0.313, 20.858], [2.754, 1.664, 20.506], [0.51, 5.241, 20.903], [7.585, 0.093, 20.917], [4.086, 3.645, 24.617], [7.634, 3.99, 19.371], [3.879, 9.502, 18.861], [5.851, 6.536, 20.442], [7.538, 9.169, 18.798], [1.543, 3.103, 14.635], [4.876, 5.394, 16.792], [4.313, 2.725, 20.79], [3.809, 1.163, 15.812], [9.596, 5.29, 12.466], [8.19, 9.169, 12.39], [5.989, 7.364, 12.397], [3.536, 1.105, 18.555], [7.2, 8.149, 17.013], [2.223, 8.152, 15.82], [4.321, 8.576, 17.084], [0.594, 5.574, 14.076], [0.647, 1.45, 12.955], [6.863, 10.281, 13.796], [4.921, 8.72, 10.394], [9.451, 5.776, 16.203], [1.776, 1.974, 16.869], [0.0, 7.316, 16.245], [5.264, 8.144, 19.532], [4.174, 9.389, 14.513], [2.56, 8.46, 19.887]]}, "structure_after_r2SCAN": {"cell_angstrom": [10.5, 10.5, 30.0], "elements": "O Si O Si O O Si Si O Si O Si O O O O Si O O O O Si Si O O O Si O O O O O Si O O O O Si O O O O Si O O Si Si Si O O O Si O O Si O O O O O O Si Si O O O O O Si Si Si Si O Hf O O Hf O O O Hf Hf O O O Hf O Hf O Hf O O Hf O O O O Hf O O O O O Hf Hf O O Hf Hf O O Hf Hf O Hf O O Hf O O O O O O O O Hf O Hf O Hf O O O O O O Hf O O O Hf Hf Hf Ce O Ce O O Ce Ce O O O Sr O O Ce O O Ce Sr O O O O", "tags": "0011100001111100010101111001100101010111011010111111001101100000000000111122222221121211112122221211111121212222222221211112222111221212111121111111111111111111111111", "positions_angstrom": [[10.264, 2.8, 5.652], [2.263, 7.018, 7.197], [5.589, 7.007, 14.88], [7.311, 3.941, 14.62], [1.595, 5.527, 10.711], [3.798, 2.827, 8.442], [10.419, 5.594, 7.692], [8.931, 3.667, 6.161], [3.517, 6.931, 6.194], [2.226, 4.214, 11.519], [6.037, 2.971, 10.018], [4.458, 2.506, 9.914], [8.966, 7.008, 11.016], [4.51, 0.914, 10.309], [2.628, 7.058, 8.777], [5.298, 7.05, 8.017], [6.586, 6.3, 8.61], [7.972, 4.39, 11.234], [7.691, 7.498, 8.675], [8.786, 3.878, 13.941], [1.378, 5.684, 7.013], [3.755, 0.46, 14.057], [6.39, 1.366, 13.389], [8.817, 2.389, 9.989], [0.806, 0.343, 11.136], [4.754, 1.205, 6.5], [3.985, 2.627, 6.837], [3.667, 6.753, 11.215], [4.789, 1.314, 13.099], [5.816, 10.239, 8.471], [1.142, 0.468, 6.282], [1.411, 8.24, 10.758], [9.658, 3.0, 8.722], [6.365, 4.868, 13.597], [2.437, 2.69, 6.289], [6.483, 0.222, 16.325], [10.167, 6.987, 8.469], [5.176, 7.236, 10.963], [0.806, 3.4, 11.71], [6.648, 2.417, 14.649], [7.506, 3.908, 5.375], [9.539, 9.138, 9.984], [5.556, 10.163, 10.06], [3.308, 9.922, 7.592], [9.515, 10.443, 13.096], [5.055, 7.336, 6.43], [0.638, 9.583, 10.182], [9.087, 7.614, 9.524], [6.024, 6.112, 10.126], [7.242, 1.986, 12.144], [6.944, 10.121, 10.882], [6.506, 6.484, 13.658], [1.452, 8.335, 6.689], [1.031, 9.946, 8.689], [2.313, 6.948, 10.351], [2.16, 0.566, 13.724], [5.306, 8.948, 6.207], [2.805, 4.642, 12.953], [3.411, 3.343, 10.833], [5.923, 6.235, 5.565], [10.247, 4.506, 8.874], [1.723, 9.815, 7.267], [6.281, 4.722, 6.136], [6.855, 5.044, 7.625], [4.933, 3.802, 6.208], [8.547, 2.899, 7.544], [9.44, 5.187, 6.471], [0.447, 2.175, 8.137], [0.943, 2.064, 6.568], [4.836, 10.209, 7.165], [1.84, 4.766, 14.304], [7.468, 2.925, 10.826], [9.35, 0.36, 18.536], [0.5, 9.588, 18.963], [0.555, 6.79, 24.163], [0.549, 9.232, 24.225], [9.304, 2.844, 23.802], [2.3, 6.839, 22.205], [4.05, 6.789, 24.162], [2.301, 1.592, 22.221], [2.3, 8.085, 23.794], [5.285, 1.723, 16.975], [2.767, 5.609, 15.36], [9.301, 9.564, 22.412], [8.08, 6.933, 13.744], [5.803, 2.844, 23.802], [1.752, 10.006, 17.466], [5.844, 1.804, 20.139], [0.11, 5.022, 16.542], [2.176, 6.891, 20.106], [5.798, 6.843, 22.204], [1.572, 3.041, 18.795], [0.554, 5.427, 22.687], [2.301, 4.31, 22.405], [7.552, 9.232, 24.227], [0.552, 3.989, 24.221], [9.551, 8.271, 18.306], [9.301, 8.088, 23.795], [5.724, 0.407, 18.614], [2.066, 6.014, 18.342], [7.584, 8.102, 20.101], [6.003, 5.647, 18.424], [4.003, 0.4, 20.534], [9.27, 7.04, 20.066], [4.051, 10.678, 22.703], [4.408, 3.575, 16.458], [9.304, 6.84, 22.208], [0.494, 4.693, 18.436], [7.553, 10.68, 22.705], [5.803, 4.314, 22.408], [7.553, 1.547, 24.18], [2.302, 2.842, 23.803], [0.551, 10.679, 22.704], [9.305, 4.31, 22.403], [7.555, 5.426, 22.684], [0.555, 1.545, 24.179], [4.05, 9.23, 24.223], [9.192, 1.652, 20.083], [4.053, 1.544, 24.178], [9.075, 5.744, 18.477], [7.518, 2.961, 20.484], [7.232, 4.679, 16.051], [9.412, 3.23, 18.831], [5.803, 9.568, 22.415], [7.555, 3.989, 24.218], [5.802, 1.596, 22.221], [5.801, 8.086, 23.794], [4.009, 6.064, 20.556], [5.765, 9.079, 15.485], [6.341, 2.847, 18.268], [4.051, 5.426, 22.686], [2.3, 9.565, 22.412], [7.56, 5.597, 20.562], [9.302, 1.591, 22.222], [0.4, 8.159, 20.446], [7.55, 6.792, 24.158], [0.611, 0.657, 20.425], [2.713, 1.998, 20.091], [0.49, 5.568, 20.459], [7.565, 0.432, 20.515], [4.051, 3.987, 24.219], [7.62, 4.282, 18.942], [3.852, 9.771, 18.515], [5.833, 6.845, 20.076], [7.499, 9.503, 18.394], [1.332, 3.218, 14.53], [4.739, 5.475, 16.584], [4.265, 3.061, 20.373], [3.923, 1.079, 15.541], [9.535, 5.254, 12.399], [8.185, 9.145, 12.351], [6.024, 7.358, 12.345], [3.569, 1.386, 18.177], [7.269, 8.198, 16.604], [2.196, 8.215, 15.484], [4.288, 8.784, 16.757], [0.591, 5.721, 13.751], [0.503, 1.562, 12.9], [6.823, 10.312, 13.719], [4.904, 8.712, 10.364], [9.158, 6.676, 16.243], [1.816, 1.906, 16.575], [-0.168, 8.016, 15.537], [5.251, 8.43, 19.137], [4.16, 9.401, 14.11], [2.517, 8.751, 19.518]]}, "run_times": ["melt and quench of 2 cells with the learned potential PET-MAD, 64 runs (166 atoms): 2,033 to 5,588 s each on 4 vCPUs (AMD EPYC, Intel Xeon).", "r²SCAN relaxation, 128 runs (166 atoms): 487 to 14,001 s each on 16 vCPUs (AMD EPYC, Intel Xeon).", "HSE06 single point, 4 runs (166 atoms): 531 to 1,068 s each on 16 vCPUs (AMD EPYC, Intel Xeon)."]}